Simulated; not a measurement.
{"formula": "Nb3ICl7", "space_group": "P3m1", "property": "a calculation that gave no result", "of": {"calculation": "the phonons' Boltzmann equation", "settings": {"functional": "r2SCAN", "temperature": 300, "grain": 100}}, "method": {"name": "the phonons' Boltzmann equation, for the crystal as relaxed in r²SCAN+rVV10", "program": "dft"}, "notes": ["The remaining notes are on the crystal's structure and ground state.", "r²SCAN+rVV10 can choose the wrong magnetic order, or give one to a crystal that really has none."], "caution": "The crystal's structure or ground state is in some doubt; see the notes after the results.", "structure": {"cell": {"a": 6.828, "c": 6.824}, "sites": [["Nb", "3d", 0.1386, 0.8614, 0], ["I", "1a", 0, 0, 0.3216], ["Cl", "1b", "1/3", "2/3", 0.798], ["Cl", "3d", 0.5012, 0.4988, 0.1919], ["Cl", "3d", 0.8342, 0.1658, 0.762]], "relaxed_in": "r²SCAN+rVV10", "starting_structure": "a calculated one from the Alexandria database"}, "ground_state": {"method": "r²SCAN+rVV10", "program": "dft", "energy_above_hull_meV_per_atom": 15, "magnetic_order": "antiferromagnetic"}, "notes_on_the_results": {"notes": ["The conductivity isn't settled, since in 2 of the first 2 pairs of displaced supercells the electrons settled with other magnetic moments than the crystal's at rest.", "The remaining notes are on the crystal's structure and ground state.", "In r²SCAN+rVV10, a gap as narrow as this crystal's is often half the real one, or less."]}, "run_times": {"this_calculation": ["Drawing of randomly displaced supercells: 2 s on 4 vCPUs (AMD EPYC).", "r²SCAN+rVV10 single point, 4 runs (spin-polarised): from 94 s to 3.8 min (both of those: 66 atoms, 16 k-points) on 16 vCPUs (Intel Xeon), summing to 11 min.", "Together these used 3.0 vCPU-hours."]}}